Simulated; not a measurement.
{"formula": "Ce2PbAt2", "space_group": "P-3m1", "property": "one free layer's structure and bands, and the energy to peel it off the crystal", "method": {"name": "r²SCAN+rVV10, with HSE06 for the gap that is marked so", "program": "dft", "known_error": "Layers with moments or a Hubbard U are all but untested against measurement, and in our tests of r²SCAN+rVV10 on others its exfoliation energies lay within the wide scatter of measurements for three crystals and 35% under the one measurement for a fourth, the gaps of 11 monolayers were on average a fifth narrower than tunnelling spectra give on a substrate (which itself narrows them), and the ionisation energies of three dichalcogenides were within 0.15 eV of the usual values on a substrate, so that with the narrow gaps their affinities came out 0.4 to 0.6 eV too large, while wide-gap BN's ionisation energy was 1.5 eV too small. Those tests were all without HSE06."}, "notes": ["The gap is called direct or indirect in the zone of the layer's magnetic cell.", "X lies along the layer's a, and Y along its b.", "The f electrons may fill other orbitals in each run in HSE06 or with spin–orbit coupling, which isn't checked, so those gaps are less sure.", "The layer's other figures leave out spin–orbit coupling.", "The free layer keeps the order of spins that it has within the crystal, and no other was tried.", "The layer was relaxed with about 14 Å of vacuum between its images, keeping its symmetry, and wasn't tested for distortions or unstable vibrations. Its cell is converged to about 0.3% by its stress, with any steps made between relaxations in fixed cells.", "The space group and the ground state are the bulk crystal's, as are the sizes of the errors in the later notes, though their warnings about the method hold for the layer too.", "The remaining notes are on the crystal's structure and ground state.", "Nearly all the compounds of At from which the hull is built are copies of like elements' compounds, so a missing competing phase is likelier than usual.", "r²SCAN leaves the 4f electron of trivalent Ce at the Fermi level, which can make an insulator a metal. A partly filled 4f shell has several states in r²SCAN, and a calculation can end in one that is up to 0.1 eV per atom above the lowest. Spin–orbit coupling, left out unless a result names it, is strong in At. In our r²SCAN tests it raised four astatides' formation energies by 0.2 eV per At atom, lowered KAtF₄'s by as much, and narrowed the astatides' gaps by up to 0.9 eV.", "The ground state's band edges weren't searched for again with spin–orbit coupling, so its gap with that may be too wide. The ground state's two gaps alone don't show whether spin–orbit coupling has inverted the bands.", "Beside the open 4f shell of trivalent Ce, Eu or Yb, the gap in r²SCAN+rVV10 usually opens at the 4f levels, and was 4 to 8 times too narrow in our tests on five oxides.", "With spin–orbit coupling a gap in r²SCAN+rVV10 is usually too narrow, unless the bands are inverted, so it needn't be nearer the real one than the gap without.", "r²SCAN+rVV10 can choose the wrong magnetic order, or give one to a crystal that really has none."], "caution": "Some of these results are doubtful; see the notes after them.", "structure": {"free_layer": {"layer_group_in_its_standard_setting": "p-3m1", "cell": {"a": 7.998, "b": 9.238, "gamma": 90.0}, "columns": ["element", "x", "y", "height_Å", "moment_within_its_sphere_μB"], "atoms": [["Ce", 0.3334, 0.0, -1.787, 1.07], ["Ce", 0.3334, 0.5, -1.787, -1.07], ["Ce", 0.8334, 0.25, -1.787, 1.07], ["Ce", 0.8334, 0.75, -1.787, -1.07], ["Ce", 0.1666, 0.25, 1.787, 1.07], ["Ce", 0.1666, 0.75, 1.787, -1.07], ["Ce", 0.6666, 0.0, 1.787, 1.07], ["Ce", 0.6666, 0.5, 1.787, -1.07], ["Pb", 0.0, 0.0, 0.0, -0.01], ["Pb", 0.0, 0.5, 0.0, 0.01], ["Pb", 0.5, 0.25, 0.0, -0.01], ["Pb", 0.5, 0.75, 0.0, 0.01], ["At", 0.1668, 0.25, -3.857, 0.0], ["At", 0.1668, 0.75, -3.857, 0.0], ["At", 0.6668, 0.0, -3.857, 0.0], ["At", 0.6668, 0.5, -3.857, 0.0], ["At", 0.3332, 0.0, 3.857, 0.0], ["At", 0.3332, 0.5, 3.857, 0.0], ["At", 0.8332, 0.25, 3.857, 0.0], ["At", 0.8332, 0.75, 3.857, 0.0]], "relaxed_in": "r²SCAN+rVV10"}, "bulk_crystal": {"cell": {"a": 4.618, "c": 11.118}, "sites": [["Ce", "2d", "1/3", "2/3", 0.1605], ["Pb", "1a", 0, 0, 0], ["At", "2d", "1/3", "2/3", 0.6537]], "relaxed_in": "r²SCAN+rVV10", "starting_structure": "a guess, made by putting other elements into another crystal's structure, with its cell estimated from like compounds, by learned potentials and a fit to DFT's volumes"}}, "values": {"exfoliation_energy_meV_per_Å2": 13.2, "exfoliation_energy_meV_per_atom": 49, "exfoliation_energy_from_a_better_stacking_meV_per_Å2": 13.6, "layer_band_gap_eV": 0.61, "layer_gap_is_direct": null, "layer_least_direct_gap_eV": 0.61, "layer_least_direct_gap_at": "Γ", "layer_band_gap_hse06_eV": 0.61, "layer_band_gap_with_spin_orbit_eV": 0.32, "layer_ionisation_energy_eV": 4.44, "layer_electron_affinity_eV": 3.83, "layer_magnetic_order": "antiferromagnetic", "layer_thickness_between_outermost_nuclei_Å": 7.71, "layer_strain_when_freed_percent": 0.0, "layer_spacing_in_the_crystal_Å": 11.12, "shortest_contact_between_layers_Å": 4.33}, "ground_state": {"method": "r²SCAN+rVV10", "program": "dft", "energy_above_hull_meV_per_atom": 0, "magnetic_order": "antiferromagnetic", "kind_of_order_is_decided_in_this_method": false}, "notes_on_the_results": {"notes": ["By an estimate from runs of rigid layers, the crystal would gain 0.5 meV/Å² by sliding its layers to another stacking.", "The layer's gap comes out indirect, with its valence top at Γ and its conduction bottom at X, but by under 0.1 eV, too little for the method to settle.", "In HSE06, by the DFT code, at the same positions and without spin–orbit coupling, the layer's gap is 0.61 eV. The crystal's gap in HSE06 is 0.48 eV.", "In the DFT code's r²SCAN+rVV10, the layer's gap is 0.32 eV with spin–orbit coupling and 0.61 eV without. The gaps alone don't show whether it has inverted the bands. The edges weren't searched for, so the gap with it may be narrower. The run with the coupling was started with the spins along the layer's normal.", "The cell given is the layer's magnetic one, with 4 times the area of its chemical cell.", "The layer keeps about the crystal's gap, which suggests that its f electrons fill the same orbitals. If they don't, the exfoliation energy may be far off.", "The shortest contact between the crystal's layers is At–At, which may be partly a chemical bond, unlike those in the van der Waals crystals of our tests.", "The remaining notes are on the crystal's structure and ground state.", "One compound that might be among its lowest competing phases, Ce₃PbAt₃ (structure by analogy, space group I4_132, with 28 atoms in its primitive cell), went uncalculated, so the energy above the hull may be too low.", "The magnetic order is undecided, since the states that were compared may fill their orbitals differently."]}, "run_times": {"this_property": ["r²SCAN+rVV10 single point, 6 runs (20 atoms, spin-polarised): from 6.3 min (16 k-points, cell with vacuum) to 30 min (4×4×4 k-mesh) on 16 vCPUs (Intel Xeon), summing to 94 min.", "r²SCAN+rVV10 single point (20 atoms, 4×4×4 k-mesh, spin-polarised): 22 min on 32 vCPUs (Intel Xeon).", "r²SCAN+rVV10 relaxation in a fixed cell, 3 runs (20 atoms, 16 k-points, spin-polarised, cell with vacuum): from 10 min (3 steps) to 20 min (5 steps) on 16 vCPUs (Intel Xeon), summing to 43 min.", "r²SCAN+rVV10 single point, with its SCF unconverged (20 atoms, 4×4×4 k-mesh, spin-polarised): 27 min on 16 vCPUs (Intel Xeon).", "r²SCAN+rVV10 single point with band energies, 5 runs (20 atoms, spin-polarised, cell with vacuum): from 3.4 min (16 k-points, bands at 20 k-points) to 11 min (16 k-points, bands at 56 k-points) on 16 vCPUs, summing to 31 min.", "HSE06 single point with band energies, 4 runs (20 atoms, bands at 2 k-points, spin-polarised): from 10 min (12 k-points) to 82 min (4 k-points, cell with vacuum) on 32 vCPUs, summing to 2.7 h.", "PBEsol+U single point, with its SCF unconverged, 2 runs (20 atoms, 4 k-points, spin-polarised, cell with vacuum): 4.0 to 10 min each on 4 vCPUs (Intel Xeon).", "PBEsol+U single point, 2 runs (20 atoms, 4 k-points, spin-polarised): 2.2 min and 13 min (cell with vacuum) on 16 vCPUs.", "PBEsol+U single point, 3 runs (20 atoms, 4 k-points, spin-polarised): from 45 s (cell with vacuum) to 3.3 min on 4 vCPUs, summing to 5.0 min.", "PBEsol+U search for the lowest filling of the orbitals, 2 runs (20 atoms, 4 k-points, spin-polarised, light settings): 3.1 min (cell with vacuum) and 10 min on 4 vCPUs.", "HSE06 single point with band energies, with its SCF unconverged (20 atoms, 12 k-points, bands at 2 k-points, spin-polarised): 3.9 min on 32 vCPUs (Intel Xeon).", "r²SCAN+rVV10+SOC single point with band energies (20 atoms, 8 k-points, bands at 12 k-points, cell with vacuum): 39 min on 16 vCPUs (Intel Xeon).", "Together these used 169 vCPU-hours."]}}